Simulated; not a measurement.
{"formula": "Ni3Pd2Pt", "space_group": "P-1", "property": "orbital make-up of the electronic states", "method": {"name": "r²SCAN, with Löwdin's projections of the states", "program": "our DFT code", "known_error": "In our tests on 61 crystals, our DFT code and VASP agreed within 0.05 eV on a centre and 1 point on a share nine times in ten, but another choice of orbitals often changes a share by 10 to 60% of itself, and typically moves a centre by 0.1 eV, or by 0.3 for an early metal's d and 0.7 for a metal's p."}, "notes": ["Our DFT code projects the states on free atoms' orbitals, made orthogonal by Löwdin's method, and our own script averages over energy, so counts and shares are approximate.", "A shell's centre is the mean energy of the middle 80% of its filled states, over all its element's atoms, and its marks are the means around their 10% and 90% points. Its count includes its share of the bonds, so a formally empty shell has one too.", "Energies are from the Fermi level, and states are counted down to −12 eV. A shell may have gaps between its marks, so its centre is a mean and needn't be a level. Weight in a distant band can pull a mark far out, and the centre too.", "Densities of states are of both spins, and are converged to about 5%, except beside narrow peaks and in dips. Those at the Fermi level are averaged over about 0.1 eV, so beside a steep edge they take in its tail.", "The rest of the states lies in shells that aren't named, such as most elements' outer s, or in no orbital, as between the atoms. Most metals' empty p shells aren't projected on, so their neighbours' counts and shares take in part of that weight.", "These states are calculated without spin–orbit coupling, which would split Pt 5d.", "The remaining notes are on the crystal's structure and ground state.", "r²SCAN can give a metal moments that are too large, or that the real one lacks, and can choose the wrong order."], "values": {"filled_shells": {"Ni 3d": {"electrons_per_atom": 8.7, "centre_eV": -2.07, "lower_mark_eV": -4.2, "upper_mark_eV": -0.6}, "Pd 4d": {"electrons_per_atom": 9.3, "centre_eV": -3.19, "lower_mark_eV": -5.3, "upper_mark_eV": -0.9}, "Pt 5d": {"electrons_per_atom": 9.0, "centre_eV": -3.64, "lower_mark_eV": -5.7, "upper_mark_eV": -0.9}}, "states_at_the_fermi_level_per_eV_per_atom": 0.93, "mean_states_per_eV_per_atom_in_ranges_from_the_fermi_level": {"−1.5 to 0 eV": 1.72, "−0.3 to 0 eV": 0.94, "0 to 0.3 eV": 0.95, "0 to 1.5 eV": 0.61}, "shares_at_the_fermi_level_percent": {"Ni 3d": 59, "Pd 4d": 21, "Pt 5d": 10, "the rest": 10}, "states_at_the_fermi_level_per_eV_per_atom_of_its_element": {"Ni 3d": 1.1, "Pd 4d": 0.58, "Pt 5d": 0.55}}, "structure": {"cell": {"a": 4.617, "b": 5.228, "c": 6.491, "alpha": 91.54, "beta": 91.46, "gamma": 91.65}, "sites": [["Ni", "2i", 0.0703, 0.37, 0.3349], ["Ni", "2i", 0.2326, 0.6279, 0.999], ["Ni", "2i", 0.4084, 0.883, 0.6679], ["Pd", "2i", 0.2587, 0.1395, 0.0117], ["Pd", "2i", 0.4194, 0.3947, 0.6752], ["Pt", "2i", 0.0944, 0.8694, 0.3388]], "relaxed_in": "r²SCAN", "starting_structure": "a calculated one from the Alexandria database"}, "ground_state": {"method": "r²SCAN", "program": "our DFT code", "energy_above_hull_meV_per_atom": 47, "magnetic_order": "ferromagnetic"}, "notes_on_the_results": {"notes": ["Within 1.5 eV of the Fermi level the density of states, per eV and atom and averaged over about 0.1 eV, is highest (2.32) at −1.40 eV. Within 1.5 eV of the Fermi level it is lowest (0.27) at +1.30 eV."]}, "run_times": {"this_property": ["Our DFT code, r²SCAN single point with density of states (12 atoms, 336 k-points, 1,820-point k-mesh for the density of states, spin-polarised): 5.5 min on 16 vCPUs (AMD EPYC)."]}}